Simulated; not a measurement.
{"formula": "Ta3FeRu2", "space_group": "Cmmm", "property": "magnetic ground state among collinear orders", "method": {"name": "r²SCAN", "program": "dft", "known_error": "On metals of V to Ni other than oxides and halides in our tests, it told rightly whether a magnet has a net moment or is an antiferromagnet in 82 of 96, made strong magnets' net moments 14% too large on average, and gave moments to 13 of 22 that have no magnetic order. Its competing phases and elements may have used any of our builds. Put on one zero, their energies agreed within 0.13 meV per atom in nine of ten, but about one magnetic run in fifty ended in another state."}, "notes": ["The moments are spins alone, and a site's is that within a sphere whose radius is about 0.4 of its atom's shortest bond.", "A label such as Ta1 counts that element's sites, in the structure's order.", "The values with spin–orbit coupling rest on a further run, with no atom moved and the spins started along c. All the others leave it out.", "The polarisation is averaged over about 0.1 eV.", "Moments that are too large can reverse the polarisation's sign, as they do in iron.", "r²SCAN puts the magnetic metals Cr, Fe and Co too low in energy beside many of their compounds, so one that has been made can seem unstable, most of all where that element is among its competing phases.", "In our tests r²SCAN made most magnetic metals' net moments too large, a few by over half. A weak moment can be several times too large, and even a large one may not be real."], "caution": "Some of these results are doubtful; see the notes after them.", "structure": {"cell": {"a": 4.45, "b": 13.373, "c": 3.097}, "sites": [["Ta", "2a", 0, 0, 0], ["Ta", "4i", 0, 0.3394, 0], ["Fe", "2c", 0.5, 0, 0.5], ["Ru", "4j", 0, 0.1694, 0.5]], "relaxed_in": "r²SCAN", "starting_structure": "a calculated one, made by putting other elements into a structure from the Materials Project or the Crystallography Open Database and relaxing it with the learned potential PET-OMat"}, "values": {"magnetic_order": "ferromagnetic", "kind_of_order_is_decided_in_this_method": false, "net_moment_μB_per_formula_unit": 2.09, "magnetisation_T": 0.26, "site_moments_μB": {"Ta1": -0.06, "Ta2": -0.05, "Fe": 2.16, "Ru": 0.13}, "spin_polarisation_at_fermi_level_percent": 29, "with_spin_orbit": {"sizes_of_spin_moments_μB": {"Fe": 2.16}, "net_spin_moment_μB_per_formula_unit": 2.09}, "without_it_on_the_same_k_points": {"sizes_of_spin_moments_μB": {"Fe": 2.16}, "net_spin_moment_μB_per_formula_unit": 2.09}, "list_of_orders": [{"order": "parallel spins", "energy_meV_per_magnetic_atom": 0}, {"order": "spins opposed in none of the Fe–Fe pairs at 3.10 Å, none at 4.45 Å and all at 7.04 Å", "energy_meV_per_magnetic_atom": 3.7}, {"order": "spins opposed in half of the Fe–Fe pairs at 3.10 Å, all at 4.45 Å and half at 7.04 Å", "energy_meV_per_magnetic_atom": 8.1}, {"order": "spins opposed in none of the Fe–Fe pairs at 3.10 Å, all at 4.45 Å and half at 7.04 Å", "energy_meV_per_magnetic_atom": 14.7}, {"order": "spins opposed in all of the Fe–Fe pairs at 3.10 Å, all at 4.45 Å and half at 7.04 Å", "energy_meV_per_magnetic_atom": 22}]}, "ground_state": {"method": "r²SCAN", "program": "dft", "energy_above_hull_meV_per_atom": 20}, "notes_on_the_results": {"notes": ["By their coarse meshes of k-points, the list's energies can be several meV off.", "The magnetic order is undecided, since the lowest states are too close to rank with confidence. One of them has opposed spins and no net moment, and the values are for another.", "This is the lowest state found from 13 collinear starts. The list's distances and energies, per Fe, are from rougher runs with fewer k-points, on the structure relaxed from parallel spins. With the two compared states relaxed and with the full k-points, the best other state lies 0.3 meV per Fe higher. The list leaves out further states, from +15.5 up."]}}